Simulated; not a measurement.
{"formula": "SrCN2", "space_group": "R-3m", "property": "the band gap in the modified Becke–Johnson potential, a semilocal stand-in for a hybrid", "method": {"name": "the mBJ potential, starting from the crystal as relaxed in r²SCAN", "program": "VASP 6.6.1", "run_in": "mBJ", "in_general": "Tran and Blaha's potential (2009) is made for gaps. It is self-consistent on the ground state's structure and magnetic order, without spin–orbit coupling. In our tests against measured gaps, it erred by 0.2 eV without bias for 29 common s–p semiconductors, where r²SCAN was 0.55 too low. mBJ averaged 0.7 too low for wide-gap insulators, 0.4 for empty d shells and 1.3 for copper(I). Open d shells can be far off. VASP gives the potential and its levels, and our own scripts find the band edges.", "caveats": ["The authors of mBJ fitted its two parameters to the measured band gaps of 23 solids, and this crystal may have been among them."]}, "structure": {"cell": {"a": 3.973, "c": 15.095}, "sites": [["Sr", "3a", 0, 0, 0], ["C", "3b", 0, 0, 0.5], ["N", "6c", 0, 0, 0.4185]], "relaxed_in": "r²SCAN", "starting_structure": "a measured one from the Crystallography Open Database"}, "values": {"band_gap_in_mBJ_in_eV": 5.59, "excess_of_the_least_direct_gap_over_the_band_gap_in_mBJ_in_eV": 0.06}, "notes_on_the_results": {"notes": ["Band gap in mBJ, by VASP, on the structure that r²SCAN gave: 5.59 eV, indirect, from the zone-boundary point k = (0, 0, 1.5) to the zone-boundary point k = (0.5, 0, 0.5). The least direct gap is 5.65 eV, at the zone-boundary point k = (0, 0, 1.5). Here k is in the reciprocal axes of the conventional cell.", "The potential's strength c, which follows from the cell's mean of |∇ρ|/ρ, is 1.40. Becke and Johnson's own potential has c = 1.", "Band gap in r²SCAN itself, by our DFT code in the ground state: 3.55 eV, indirect, from the zone-boundary point k = (0, 0, 1.5) to Γ."]}, "run_times": {"this_calculation": ["VASP, mBJ ground state and band-edge search (4 atoms, 196 k-points): 43 s on 16 vCPUs (AMD EPYC)."]}}